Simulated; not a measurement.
{"material": "amorphous SiO₂/largely crystalline HfO₂ with an oxide layer of 75% Ti and 25% Li", "family": "dipole layers between amorphous silica and largely crystalline hafnia", "design": {"dopant": "Li", "codopant": "Ti", "share": 75}, "added_cations_1e14_per_cm2": {"Li": 1.81, "Ti": 5.44}, "method": "Learned potentials made this structure. NEP89 quenched the two films, and PET-MAD relaxed them, and then, with every mass set to 25 u, melted the middle of the stack at 5000 K, held it at 3200 K for 4.5 ps, cooled it to 1400 K in 9 ps and then to 100 K, and relaxed it. r²SCAN at 500 eV (PAW, Γ point, dipole correction) then relaxed it for up to 12 steps, towards 0.12 eV/Å. Atoms tagged 0 stayed where the potentials put them, and those tagged 2 moved as one body. The undoped stacks' and crystalline oxides' values were calculated beforehand in the DFT code, with the same PAW files. A threshold shift is the vacuum step of a blank, which is the same stack with a layer of HfO₂, less this stack's.", "check_against_measurements": "This method missed its check: for six elements, differences between mean shifts were 0.32 V off, where 0.25 was allowed and predicting no change gives 0.44. That supports a large change's direction, and not its size. The other quantities are unchecked. No measured shift was compared for Li. Measured with Ti alone, in other stacks: about +0.25 V for 1 nm of its oxide (Maeng et al., Applied Physics Letters 96, 082905, 2010).", "limits": "There is no silicon channel, gate metal or fixed charge, and the layer was put at the interface by hand. The potentials have no explicit long-range electrostatics. PET-MAD's energies favour large dipoles more than r²SCAN's do, so it probably exaggerates differences between layers. The slab's free faces can set its gap. The melt's height is fixed by an assumed volume for each oxide, which the added thickness mostly repeats.", "note": "This is one small glass. Its step scatters from glass to glass by 0.6 to 1.2 V, depending on the layer, so only the mean of many is a prediction. A state's shares are as the DFT code divides it among the atoms, and another division would give other shares.", "zero_of_the_shifts": "The blank only adds HfO₂ to HfO₂, which should shift nothing, yet its vacuum step lies 0.26 ± 0.05 V from that of the stack with no layer, for an unknown cause. So the zero of these shifts is unsure by about that much, and those from the blank were mostly more negative than the measured ones.", "threshold_shift_of_all_cells_V": {"mean": -0.454, "standard_error": 0.077, "cells": 128, "mean_from_the_stack_with_no_layer": -0.189}, "r2SCAN": {"vacuum_step_hafnia_less_silica_eV": -1.013, "slab_gap_eV": 3.114, "highest_filled_state_shares": {"O": 0.94, "Si": 0.0, "Hf": 0.04, "Ti": 0.01, "Li": 0.01}, "lowest_empty_state_shares": {"O": 0.2, "Si": 0.01, "Hf": 0.0, "Ti": 0.78, "Li": 0.0}, "threshold_shift_V": -0.595, "largest_force_left_eV_per_angstrom": 0.061, "dopants": {"Li": {"effective_coordination_number": 3.44, "oxygen_bond_angstrom": 1.972, "share_of_its_oxygens_on_Si": 0.33, "share_of_its_oxygens_on_Hf": 0.67}, "Ti": {"effective_coordination_number": 4.04, "oxygen_bond_angstrom": 1.841, "share_of_its_oxygens_on_Si": 0.5, "share_of_its_oxygens_on_Hf": 0.4}}, "Si_O_Si_bridges": 42, "oxygens_on_one_Si": 12, "O_O_bonds": 0}, "structure_from_the_learned_potentials": {"cell_angstrom": [10.5, 10.5, 28.0], "elements": "O O O Si O Si O Si O O O Si Si O Si O Si O O Si O O O Si Si O O O Si Si O Si O Si O Si O Si O Si O O Si O Si O O O O Si O O O O O O O O O O Si O Si O Si O O O O O Si O Hf Hf O Hf O O O O O O Hf O Hf Hf O Hf O Hf O O O O O Hf Hf Hf O O Hf O Hf O O O O Hf Hf O O O Hf O O O Hf O O Hf O O O Hf O O O O O O Hf O Hf O O O Hf O O Hf O O Hf O Ti O O O O Ti Li Ti O O O Ti O O O Ti Li O Ti O O", "tags": "111010011010001111101001000000111001010101100100101101010011110010001110222112122122121111221112111212121121212122121122212221212111212212121221111111111111111111111", "positions_angstrom": [[2.562, 5.732, 9.75], [6.797, 1.471, 11.699], [4.682, 0.43, 9.731], [3.048, 6.274, 8.339], [2.924, 7.747, 11.267], [3.704, 4.766, 5.874], [3.866, 1.414, 7.384], [8.168, 0.755, 11.201], [2.689, 1.831, 12.16], [5.513, 8.206, 5.259], [6.757, 4.283, 11.855], [8.765, 9.824, 6.192], [5.03, 0.634, 8.201], [2.208, 0.648, 5.436], [1.916, 9.026, 11.064], [6.069, 8.604, 12.304], [5.615, 7.219, 8.951], [8.134, 9.635, 11.085], [8.452, 1.477, 9.759], [8.962, 6.721, 6.383], [3.302, 5.12, 12.048], [8.94, 5.704, 7.663], [10.147, 10.12, 5.348], [10.08, 4.509, 13.936], [7.987, 1.631, 8.179], [7.657, 6.452, 5.413], [0.04, 3.918, 8.82], [5.44, 9.821, 7.31], [5.764, 9.775, 5.703], [8.961, 4.293, 8.46], [1.629, 9.575, 12.567], [7.173, 8.312, 11.174], [2.479, 2.673, 9.388], [3.611, 1.467, 5.784], [2.461, 5.691, 5.271], [5.983, 2.872, 11.879], [8.666, 0.412, 7.382], [9.226, 1.71, 13.911], [1.766, 6.825, 7.518], [1.045, 10.235, 9.054], [6.324, 6.992, 7.457], [8.37, 4.639, 9.959], [3.57, 6.245, 10.914], [6.371, 1.542, 8.252], [6.106, 6.777, 5.851], [9.632, 0.754, 15.207], [8.414, 3.063, 7.53], [5.112, 5.533, 5.448], [0.602, 8.925, 10.017], [1.471, 6.856, 5.909], [6.551, 8.291, 9.661], [0.438, 1.235, 9.249], [4.819, 0.511, 5.108], [10.348, 2.881, 13.807], [8.879, 8.308, 6.788], [5.117, 6.255, 10.294], [3.632, 4.993, 7.495], [3.628, 3.132, 5.462], [8.998, 4.962, 12.796], [9.223, 1.058, 12.418], [6.241, 2.37, 14.703], [7.855, 6.83, 11.402], [1.202, 9.896, 5.854], [1.726, 8.403, 5.374], [8.039, 5.204, 11.485], [1.096, 9.805, 7.458], [4.09, 7.516, 8.538], [7.354, 10.024, 5.375], [7.811, 2.42, 14.288], [0.81, 3.349, 11.209], [0.872, 2.814, 9.676], [10.402, 6.494, 5.641], [4.053, 9.406, 22.458], [9.31, 9.402, 22.471], [5.199, 0.654, 22.892], [3.118, 9.394, 18.717], [9.252, 7.438, 18.213], [0.273, 2.402, 21.074], [4.097, 4.183, 19.061], [5.525, 5.905, 21.074], [5.196, 4.156, 22.888], [4.053, 6.104, 14.42], [4.049, 5.903, 22.458], [8.055, 2.402, 20.888], [5.609, 0.603, 17.421], [1.39, 0.654, 21.356], [6.854, 4.121, 19.292], [0.56, 7.829, 17.243], [2.411, 10.314, 10.075], [7.871, 6.009, 18.706], [0.276, 9.403, 21.075], [8.051, 5.905, 20.887], [1.2, 5.88, 17.389], [9.219, 4.438, 18.496], [1.522, 4.042, 19.187], [1.385, 7.652, 21.352], [5.564, 4.045, 17.624], [2.994, 2.354, 18.746], [9.752, 9.928, 17.632], [2.759, 0.658, 22.831], [0.74, 0.764, 16.927], [10.452, 7.648, 22.886], [2.776, 5.767, 18.746], [5.195, 7.654, 22.889], [3.879, 7.401, 18.254], [7.159, 0.608, 19.163], [8.014, 0.654, 22.849], [4.086, 7.441, 16.176], [4.05, 2.403, 22.46], [3.841, 5.213, 16.756], [2.798, 5.9, 20.869], [2.212, 7.666, 15.606], [1.387, 4.152, 21.353], [2.804, 9.414, 20.871], [4.176, 10.28, 13.538], [5.53, 9.406, 21.079], [8.23, 2.543, 18.776], [6.909, 7.744, 19.296], [2.756, 4.155, 22.827], [9.307, 2.399, 22.47], [0.27, 5.9, 21.07], [1.652, 0.744, 19.071], [8.01, 7.654, 22.844], [6.641, 4.154, 21.37], [10.452, 4.15, 22.888], [4.262, 0.584, 19.052], [2.803, 2.401, 20.87], [5.766, 3.748, 15.487], [2.756, 7.656, 22.821], [9.824, 2.135, 17.662], [8.178, 9.259, 18.747], [6.562, 5.771, 17.297], [9.305, 5.9, 22.469], [0.972, 5.175, 13.383], [8.009, 4.153, 22.844], [8.059, 9.411, 20.888], [0.281, 4.04, 17.304], [10.457, 0.651, 22.891], [1.573, 7.698, 19.222], [6.645, 0.655, 21.373], [1.729, 2.566, 17.05], [5.53, 2.404, 21.08], [6.64, 7.655, 21.37], [1.722, 9.493, 17.291], [2.041, 3.859, 12.55], [5.343, 2.697, 13.363], [2.762, 3.47, 14.25], [4.803, 2.914, 10.796], [10.001, 8.38, 15.539], [2.58, 0.472, 13.484], [1.141, 8.995, 14.642], [5.862, 9.49, 13.913], [4.4, 9.494, 17.058], [5.512, 8.222, 15.022], [1.727, 0.441, 15.056], [3.52, 1.681, 10.462], [5.855, 0.926, 15.313], [7.258, 9.642, 16.987], [9.938, 4.707, 15.535], [8.687, 9.647, 15.694], [2.197, 6.506, 14.058], [4.391, 2.298, 17.266], [4.054, 4.478, 15.007], [7.719, 9.693, 14.216], [6.914, 2.427, 17.353]]}, "structure_after_r2SCAN": {"cell_angstrom": [10.5, 10.5, 28.0], "elements": "O O O Si O Si O Si O O O Si Si O Si O Si O O Si O O O Si Si O O O Si Si O Si O Si O Si O Si O Si O O Si O Si O O O O Si O O O O O O O O O O Si O Si O Si O O O O O Si O Hf Hf O Hf O O O O O O Hf O Hf Hf O Hf O Hf O O O O O Hf Hf Hf O O Hf O Hf O O O O Hf Hf O O O Hf O O O Hf O O Hf O O O Hf O O O O O O Hf O Hf O O O Hf O O Hf O O Hf O Ti O O O O Ti Li Ti O O O Ti O O O Ti Li O Ti O O", "tags": "111010011010001111101001000000111001010101100100101101010011110010001110222112122122121111221112111212121121212122121122212221212111212212121221111111111111111111111", "positions_angstrom": [[2.578, 5.734, 9.752], [6.799, 1.544, 11.6], [4.68, 0.424, 9.727], [3.048, 6.274, 8.339], [2.921, 7.725, 11.282], [3.704, 4.766, 5.874], [3.866, 1.414, 7.384], [8.178, 0.82, 11.153], [2.706, 1.892, 12.071], [5.513, 8.206, 5.259], [6.713, 4.37, 11.797], [8.765, 9.824, 6.192], [5.03, 0.634, 8.201], [2.208, 0.648, 5.436], [1.916, 8.998, 11.024], [6.043, 8.696, 12.187], [5.619, 7.248, 8.936], [8.15, 9.706, 11.014], [8.495, 1.543, 9.728], [8.962, 6.721, 6.383], [3.355, 5.078, 12.003], [8.94, 5.704, 7.663], [10.147, 10.12, 5.348], [10.06, 4.654, 13.814], [7.987, 1.631, 8.179], [7.657, 6.452, 5.413], [0.04, 3.918, 8.82], [5.44, 9.821, 7.31], [5.764, 9.775, 5.703], [8.961, 4.293, 8.46], [1.591, 9.585, 12.5], [7.167, 8.4, 11.09], [2.448, 2.672, 9.327], [3.611, 1.467, 5.784], [2.461, 5.691, 5.271], [5.969, 2.945, 11.734], [8.666, 0.412, 7.382], [9.209, 1.849, 13.797], [1.766, 6.825, 7.518], [1.046, 10.214, 9.048], [6.324, 6.992, 7.457], [8.337, 4.66, 9.925], [3.605, 6.241, 10.903], [6.371, 1.542, 8.252], [6.106, 6.777, 5.851], [9.6, 0.882, 15.071], [8.414, 3.063, 7.53], [5.112, 5.533, 5.448], [0.606, 8.889, 9.98], [1.471, 6.856, 5.909], [6.533, 8.372, 9.586], [0.433, 1.205, 9.25], [4.819, 0.511, 5.108], [10.335, 3.022, 13.726], [8.879, 8.308, 6.788], [5.149, 6.284, 10.278], [3.632, 4.993, 7.495], [3.628, 3.132, 5.462], [8.972, 5.072, 12.686], [9.256, 1.169, 12.323], [6.204, 2.474, 14.522], [7.836, 6.914, 11.299], [1.202, 9.896, 5.854], [1.726, 8.403, 5.374], [7.99, 5.291, 11.406], [1.096, 9.805, 7.458], [4.09, 7.516, 8.538], [7.354, 10.024, 5.375], [7.779, 2.546, 14.121], [0.773, 3.319, 11.182], [0.851, 2.789, 9.654], [10.402, 6.494, 5.641], [3.98, 9.513, 22.204], [9.236, 9.508, 22.216], [5.126, 0.76, 22.638], [3.055, 9.491, 18.476], [9.18, 7.534, 17.942], [0.2, 2.508, 20.819], [4.031, 4.296, 18.802], [5.452, 6.012, 20.819], [5.122, 4.263, 22.633], [4.061, 6.306, 14.187], [3.976, 6.01, 22.203], [7.982, 2.508, 20.633], [5.555, 0.712, 17.213], [1.318, 0.76, 21.101], [6.774, 4.229, 19.037], [0.514, 7.915, 17.0], [2.42, 10.286, 10.045], [7.805, 6.122, 18.448], [0.203, 9.51, 20.821], [7.978, 6.012, 20.632], [1.166, 5.975, 17.153], [9.149, 4.54, 18.288], [1.459, 4.16, 18.949], [1.312, 7.759, 21.097], [5.508, 4.16, 17.375], [2.946, 2.466, 18.501], [9.698, 10.019, 17.435], [2.686, 0.765, 22.576], [0.681, 0.865, 16.765], [10.38, 7.755, 22.631], [2.727, 5.886, 18.5], [5.122, 7.761, 22.634], [3.839, 7.513, 18.034], [7.07, 0.713, 18.914], [7.94, 0.761, 22.594], [4.081, 7.576, 15.957], [3.977, 2.51, 22.206], [3.81, 5.343, 16.493], [2.725, 6.007, 20.614], [2.192, 7.78, 15.406], [1.314, 4.258, 21.099], [2.731, 9.521, 20.616], [4.14, 10.315, 13.414], [5.458, 9.513, 20.824], [8.154, 2.661, 18.532], [6.844, 7.845, 19.043], [2.683, 4.262, 22.572], [9.234, 2.506, 22.216], [0.197, 6.007, 20.816], [1.579, 0.854, 18.836], [7.937, 7.761, 22.589], [6.568, 4.261, 21.115], [10.379, 4.257, 22.633], [4.185, 0.697, 18.816], [2.73, 2.508, 20.615], [5.731, 3.879, 15.251], [2.683, 7.762, 22.566], [9.772, 2.242, 17.483], [8.116, 9.354, 18.509], [6.503, 5.881, 17.033], [9.232, 6.006, 22.215], [0.956, 5.296, 13.238], [7.936, 4.26, 22.589], [7.986, 9.518, 20.633], [0.234, 4.142, 17.134], [10.384, 0.757, 22.636], [1.513, 7.796, 18.97], [6.572, 0.762, 21.118], [1.673, 2.672, 16.839], [5.456, 2.51, 20.825], [6.567, 7.761, 21.116], [1.658, 9.588, 17.071], [1.999, 3.905, 12.484], [5.28, 2.735, 13.186], [2.722, 3.565, 14.159], [4.824, 2.981, 10.61], [9.951, 8.493, 15.308], [2.551, 0.516, 13.36], [1.078, 9.079, 14.422], [5.861, 9.606, 13.784], [4.347, 9.607, 16.829], [5.611, 8.318, 14.893], [1.677, 0.539, 14.895], [3.534, 1.727, 10.398], [5.82, 1.022, 15.112], [7.216, 9.751, 16.755], [9.875, 4.883, 15.392], [8.646, 9.758, 15.483], [2.188, 6.679, 13.83], [4.352, 2.406, 17.031], [4.047, 4.657, 14.751], [7.718, 9.891, 13.982], [6.874, 2.54, 17.084]]}, "run_times": ["melt and quench of 2 cells with the learned potential PET-MAD, 64 runs (165 atoms): 2,270 to 5,485 s each on 4 vCPUs (AMD EPYC, Intel Xeon).", "r²SCAN relaxation, 128 runs (165 atoms): 124 to 843 s each on 16 vCPUs (AMD EPYC, Intel Xeon).", "HSE06 single point, 4 runs (165 atoms): 485 to 1,230 s each on 16 vCPUs (AMD EPYC, Intel Xeon)."]}